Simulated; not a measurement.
{"formula": "BaNbVO6", "space_group": "P3", "property": "refractive index and optical absorption", "method": {"name": "r²SCAN by independent particles, moved to HSE06's gap, without excitons, local fields, phonons or spin–orbit coupling", "program": "dft", "known_error": "In our tests on 54 crystals with direct gaps over 1.2 eV, it missed the refractive index measured below the gap by 3% on average, while Abbe numbers were about a quarter too high, and absorption near the edge was often only half the measured."}, "notes": ["The onsets share the error of HSE06's gap. In our tests on 35 oxides of early transition metals to which it gave over 4 eV, HSE06's gap was always wider than the measured one, mostly an edge of absorption, by 1.0 eV on average.", "The remaining notes are on the crystal's structure and ground state.", "In our tests on thirteen oxides of pentavalent V, the gap in r²SCAN was from 13% narrower than the measured one to 30% wider, and more often wider."], "values": {"refractive_index_at_long_wavelengths": 2.08, "electronic_permittivity": 4.32, "refractive_index_at_589_nm": 2.15, "refractive_index_at_589_nm_by_polarisation": {"across c": 2.23, "along c": 1.98}, "birefringence_at_long_wavelengths": 0.216, "birefringence_at_589_nm": 0.25, "abbe_number": 21, "onset_of_direct_absorption_at_1_per_μm_eV": 4.39, "onset_above_band_gap_eV": 0.17, "onset_of_direct_absorption_at_10_per_μm_eV": 4.49, "direct_absorption_at_589_nm_per_μm": 0, "efficiency_of_an_ideal_solar_cell_0.5_μm_thick_by_direct_absorption_percent": 0.0}, "structure": {"cell": {"a": 5.203, "c": 5.691}, "sites": [["Ba", "1a", 0, 0, 0], ["Nb", "1b", "1/3", "2/3", 0.4543], ["V", "1c", "2/3", "1/3", 0.5493], ["O", "3d", 0.3961, 0.0156, 0.3083], ["O", "3d", 0.4084, 0.397, 0.6957]], "relaxed_in": "r²SCAN", "starting_structure": "a calculated one from the Alexandria database"}, "ground_state": {"method": "r²SCAN", "program": "dft", "energy_above_hull_meV_per_atom": 58, "magnetic_order": "none"}, "notes_on_the_results": {"notes": ["Every transition is moved up by 1.19 eV, which makes the least direct gap 4.31 eV, as in HSE06. The band gap in HSE06 is 4.22 eV, and without phonons nothing is absorbed between the two.", "The transition across r²SCAN's least direct gap, at Γ, is forbidden or nearly so: its Kane energy 2|p|²/m is under 0.01 eV. The first transition at that point whose mean Kane energy is 1 eV or more lies 2.49 eV higher.", "The polarisations' onsets lie close together: their spread, from where one reaches 1 per μm to where all do, is 0.03 eV.", "Up to 11 eV, the mean ε₂, smoothed, has 5 peaks, of which the lowest in energy and the most prominent are 6.2 at 4.8 eV, 5.6 at 6.9 eV, 5.5 at 7.8 eV and 4.7 at 10.6 eV."]}, "run_times": {"this_property": ["HSE06 single point with band energies (9 atoms, 4×4×4 k-mesh, bands at 4 k-points): 17 s on 16 vCPUs (AMD EPYC).", "r²SCAN single point with independent-particle optics, 2 runs (9 atoms, 135 k-points): 16 s (1 k-point for the optics, 31 empty bands) and 4.2 min (44 empty bands) on 4 vCPUs (AMD EPYC).", "Together these used 23 vCPU-minutes."]}}